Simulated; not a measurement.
{"formula": "Rb2SrI3Br", "space_group": "Immm", "property": "effective masses", "method": {"name": "r²SCAN+rVV10 without spin–orbit coupling or phonons, as the bare bands' conductivity masses, averaged over each edge's carriers at 300 K", "program": "The DFT code and BoltzTraP2 26.3.1", "known_error": "In our tests against HSE06 with spin–orbit coupling, r²SCAN's mean masses were 8% off for the electrons of 12 semiconductors and 13% off for the holes of nine, which were mostly too light."}, "notes": ["A carrier's mass is the harmonic mean over directions.", "The distance to the next band is the least at one k-point, among the states within 0.1 eV of the edge.", "Spin–orbit coupling on its heavy atoms can change the masses markedly.", "Coordinates of k are in the reciprocal axes of the conventional cell.", "The remaining notes are on the crystal's structure and ground state.", "The gap of a halide in r²SCAN+rVV10 is typically 25 to 35% too narrow, by our tests.", "With spin–orbit coupling a gap in r²SCAN+rVV10 is usually too narrow, so it needn't be nearer the real one than the gap without."], "caution": "Some of these results are doubtful; see the notes after them.", "values": {"electron_mass_mₑ": 0.37, "electron_masses_by_direction_mₑ": {"along a": 0.36, "along b": 0.37, "along c": 0.39}, "electron_density_of_states_mass_mₑ": 0.37, "effective_density_of_conduction_states_at_300_K_per_cm3": 5.6e+18, "conduction_bottom_at": "Γ", "distance_to_the_next_conduction_band_eV": 0.35, "hole_mass_mₑ": 2.8, "hole_masses_by_direction_mₑ": {"along c": 2.1, "along b": 2.2, "along a": 6.1}, "hole_density_of_states_mass_mₑ": 4.6, "effective_density_of_valence_states_at_300_K_per_cm3": 2.5e+20, "valence_top_at": "zone-boundary point k = (0.5, 0.5, 0)", "distance_to_the_next_valence_band_eV": 0.0}, "structure": {"cell": {"a": 5.835, "b": 6.262, "c": 18.646}, "sites": [["Rb", "4i", 0, 0, 0.3633], ["Sr", "2a", 0, 0, 0], ["I", "2d", 0.5, 0, 0.5], ["I", "4i", 0, 0, 0.1727], ["Br", "2b", 0, 0.5, 0.5]], "relaxed_in": "r²SCAN+rVV10", "starting_structure": "a calculated one from the Alexandria database"}, "ground_state": {"method": "r²SCAN+rVV10", "program": "dft", "energy_above_hull_meV_per_atom": 77, "magnetic_order": "none"}, "notes_on_the_results": {"notes": ["With spin–orbit coupling the valence top is at Γ, so the holes' masses may differ from these."]}, "run_times": {"this_property": ["r²SCAN+rVV10 single point with band energies, 2 runs (7 atoms, 32 k-points): 15 s (bands at 32 k-points) and 25 s (bands at 52 k-points) on 4 vCPUs (Intel Xeon).", "r²SCAN+rVV10 single point with band energies, 4 runs (7 atoms, 32 k-points): from 14 s (bands at 262 k-points) to 22 s (bands at 320 k-points) on 16 vCPUs (Intel Xeon), summing to 72 s.", "BoltzTraP2, band interpolation and Boltzmann transport (7 atoms, 7 bands, 516 irreducible k-points): 13 s on 4 vCPUs (AMD EPYC).", "Together these used 23 vCPU-minutes."]}}